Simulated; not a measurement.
{"formula": "Y2SiO5", "space_group": "C2/c", "property": "point defect", "of": {"defect": "As on Si's site"}, "method": {"name": "r²SCAN supercell at one k-point, searched from several starting structures in PBEsol, relaxed in VASP, given its energies by single points in our DFT code, corrected for its size, and set against HSE06's band edges, with VASP's changes of energy in a larger supercell of 192 atoms", "program": "VASP 6.6.1 for the supercells' structures, with our DFT code for their energies, our DFT code for the band edges and the permittivity, and pydefect 0.10.1 for the correction", "known_error": "Twenty donors' levels were 0.15 eV from measured ones on average, but the seven deeper than 0.1 eV were 0.4 off and the worst 1.4; formation energies were 0.5 eV off for Schottky and Frenkel pairs, nearly all in halides, and a like calculation of neutral oxygen vacancies was 0.8 eV off; those tests had no larger supercell. All those tests but the oxygen vacancies' had VASP's energies for the supercells, and not our DFT code's. The cells weren't relaxed again in our DFT code, which would usually change the energies only slightly. A capture's relaxation and emission peak are more sensitive to that."}, "notes": ["Charges from +1 to −3 were calculated, in a supercell of 96 atoms whose images lie 10.4 Å apart. There, at one mean-value k-point, away from Γ, VASP relaxed 28 defect structures with PBEsol, and then, with r²SCAN, the best at each charge that the defect held. A relaxation stops, often at its first step in the second functional, once it is predicted to gain under 4 meV more in the first or 8 meV in the second, and that gain is counted. One that runs out of steps may have up to 50 meV left. The size correction (after Kumagai and Oba) uses a static permittivity of 10.0 to 12.0 by axis.", "The remaining notes are on the crystal's structure and ground state.", "The gap in r²SCAN is typically 20 to 30% too narrow, by our tests."], "caution": "Some of these results are doubtful; see the notes after them.", "structure": {"cell": {"a": 14.431, "b": 6.739, "c": 10.426, "beta": 122.2}, "sites": [["Y", "8f", 0.0367, 0.2446, 0.4653], ["Y", "8f", 0.1416, 0.1234, 0.8352], ["Si", "8f", 0.1814, 0.4094, 0.3075], ["O", "8f", 0.0178, 0.0954, 0.8974], ["O", "8f", 0.0898, 0.4978, 0.1415], ["O", "8f", 0.1191, 0.2133, 0.3206], ["O", "8f", 0.2036, 0.1466, 0.6751], ["O", "8f", 0.2005, 0.4319, 0.9371]], "relaxed_in": "r²SCAN", "starting_structure": "a measured one from the Crystallography Open Database"}, "values": {"host_band_gap_eV": 6.51, "stable_charges": [1, -1, -3], "transition_levels": [{"charges": "+1/-1", "above_valence_band_eV": 4.12, "below_conduction_band_eV": 2.39}, {"charges": "-1/-3", "above_valence_band_eV": 5.26, "below_conduction_band_eV": 1.25}], "formation_energy_with_fermi_level_at_valence_band_top_eV": {"+1": -2.74, "0": 1.83, "-1": 5.49, "-2": 11.13, "-3": 16.01}, "formation_energy_with_fermi_level_in_mid_gap_eV": 0.51, "growth_for_these_energies": {"favours_the_defect": "most", "chemical_potentials_from_elements_at_0_K_eV": {"As": 0.0, "Si": -5.05}, "in_equilibrium_with": ["elemental As", "solid Y₂O₃ from the Materials Project", "solid YAsO₄ from the Materials Project"]}, "capture_of_a_carrier": {"charge_before": -1, "captures": "hole", "zero_phonon_line_eV": 3.66, "relaxation_energy_eV": 1.53, "mean_phonon_energy_meV": 54, "huang_rhys_factor": 28.2, "classical_barrier_to_nonradiative_capture_eV": 0.74, "emission_peak_if_radiative_eV": 2.13, "emission_width_at_300_K_eV": 0.77}}, "ground_state": {"method": "r²SCAN", "program": "our DFT code", "energy_above_hull_meV_per_atom": 0, "magnetic_order": "none"}, "notes_on_the_results": {"notes": ["Aligned by the mean electrostatic potential, HSE06's valence-band top lies 0.76 eV below r²SCAN's, and its conduction-band bottom 0.29 eV above r²SCAN's, whose gap is 5.45 eV with the supercell's settings. Unless it is said below, a deep level stays put while those edges move, so its depth changes by that edge's shift.", "The formation energies and levels are from single points in our DFT code with r²SCAN, at the same k-point, on the structures that VASP relaxed: the perfect cell's and the defect's at charges of +1, 0, −1, −2 and −3. The elements' energies are our DFT code's too, as the chemical potentials are. The structures, the spins, the orbitals that decide which states count, the changes in the larger supercell and the relaxation that follows a capture are VASP's. So are r²SCAN's own gap and band edges above, and the energy by which the perfect crystal traps a carrier, which therefore compares only roughly with the energies here.", "With r²SCAN, VASP also relaxed the states that are stable or nearly so in a larger supercell, of 192 atoms whose images lie 13.5 Å apart, and corrected them likewise. That changed their energies by +0.01 eV at +1, −0.02 eV at 0, −0.02 eV at −1, −0.10 eV at −2 and −0.18 eV at −3. The results include those changes, while the structures, the relaxation that follows a capture and any other state's energy are the first cell's. Counting from the valence-band top, the first cell alone gave (+1/−1) at 4.13 eV; (−1/−3) at 5.34 eV.", "The level (+1/−1) takes more than one electron at once (negative U), and there the charge 0 lies 0.46 eV higher. The level (−1/−3) takes more than one electron at once (negative U), and there the charge −2 lies 0.38 eV higher.", "At a charge of +1, it has 4 O at 1.67 to 1.71 Å, where Si had 4 O at 1.62 to 1.64 Å. At a charge of −1, it has 4 O at 1.78 to 2.10 Å, where Si had 4 O at 1.62 to 1.64 Å, and lies 0.4 Å off the site, and one O atom has moved 1.1 Å off its site. At a charge of −3, it has 3 O at 1.90 to 2.17 Å, where Si had 4 O at 1.62 to 1.64 Å (of which 1 O is now 2.91 Å away), and lies 0.6 Å off the site, and 2 O atoms have moved 1.1 Å off their sites.", "At a charge of −1 the defect can capture a hole from the valence-band top, which frees 3.66 eV. The atoms then move, by 3.6 amu^½ Å in mass-weighted distance, and give 1.53 eV to phonons, so the emission peaks at 2.13 eV. Of that relaxation, 0.37 eV is the correction for the cell's size, mostly for the ions' polarisation beyond it. The motion and its forces are only those within the cell. By the forces that set off that motion, the phonons' mean energy is 54 meV, and so the Huang–Rhys factor is 28. That makes the band 0.68 eV wide at half its height in the cold, and 0.77 eV at 300 K. The two states' parabolas cross 0.74 eV up, which is the classical barrier to capture without light. Any error in HSE06's gap passes into these energies. This capture is at the level (0/−1), 3.66 eV above the valence-band top and 2.85 eV below the conduction-band bottom. That isn't among the levels above, since the state at a charge of 0 misses being stable by 0.46 eV where it comes nearest. In that state, with one unpaired electron and 82% of the atoms' spin on two O and one As, it has 4 O at 1.74 to 1.86 Å, where Si had 4 O at 1.62 to 1.64 Å, and one O atom has moved 0.8 Å off its site. Stiff modes rule the phonons' mean energy, so the Huang–Rhys factor is a lower bound. The hole is taken from its band's edge, though by this method it first traps itself in this crystal, by 0.97 eV, which would lower the zero-phonon line by as much. In our tests in GaN, this method's emission peaks were 0.15 to 0.9 eV too low.", "O₂ is taken as no richer than at 1000 K and 1 bar, and all else is at 0 K. With the Fermi level less than 2.74 eV above the valence-band top, or less than 1.17 eV below the conduction-band bottom, its energy is below zero, so it would form until it had pushed the Fermi level back.", "Only the nearest neighbours are listed, so longer bonds may be left out. HSE06 often makes so wide a gap too narrow, by a few tenths of an eV or, in the widest, by over 2 eV, so levels may lie further from one edge or both than is given, and one just inside the true gap may be missed. The edges' error also passes into the formation energies of charged states, and of those with a shallow or localised carrier."]}, "run_times": {"this_property": ["Our DFT code, r²SCAN single point, 7 runs: from 17 s (32 atoms, 30 k-points) to 72 s (96 atoms, 1 k-point) on 4 vCPUs (Intel Xeon), summing to 5.0 min.", "Our DFT code, HSE06 single point with band energies (32 atoms, 16 k-points, bands at 4 k-points): 2.1 min on 16 vCPUs (AMD EPYC).", "Our DFT code, r²SCAN single point with band energies (32 atoms, 60 k-points, bands at 4 k-points): 10 s on 16 vCPUs (AMD EPYC).", "Our DFT code, r²SCAN DFPT Γ-point phonons, permittivity and Born charges with their ground state (32 atoms, 30 k-points, further k-points of its own for the field's response): 86 s on 16 vCPUs (AMD EPYC).", "pydefect, finite-size charge corrections, 33 runs: 2 to 4 s each on 4 vCPUs, summing to 77 s.", "Its runs, timed or not, include those on the perfect crystal, and any on an element, but not those behind its hull of competing phases."]}}